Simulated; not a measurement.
{"formula": "RbCdBe2F8", "space_group": "C2/m", "property": "magnetic ground state among collinear orders", "method": {"name": "r²SCAN", "program": "dft", "known_error": "On insulators without a U in our tests, it told rightly whether a magnet has a net moment or is an antiferromagnet in 124 of 135, missed measured ordered moments by 0.4 μB on average, and gave an order to 9 of 22 that really have none. Its competing phases and elements may have used any of our builds. Put on one zero, their energies agreed within 0.13 meV per atom in nine of ten, but about one magnetic run in fifty ended in another state."}, "notes": ["The moments are spins alone, and a site's is that within a sphere whose radius is about 0.4 of its atom's shortest bond.", "A label such as F1 counts that element's sites, in the structure's order.", "Where the moments lie on non-metals, the gap in r²SCAN can be far narrower than a hybrid functional's."], "caution": "Some of these results are doubtful; see the notes after them.", "values": {"magnetic_order": "ferromagnetic", "kind_of_order_is_decided_in_this_method": false, "net_moment_μB_per_formula_unit": 1.0, "magnetisation_T": 0.075, "site_moments_μB": {"F1": 0.06, "F2": 0.4}}, "structure": {"cell": {"a": 8.569, "b": 5.815, "c": 7.751, "beta": 126.47}, "sites": [["Rb", "2a", 0, 0, 0], ["Cd", "2c", 0, 0, 0.5], ["Be", "4i", 0.4607, 0, 0.6949], ["F", "4i", 0.2567, 0, 0.4824], ["F", "4i", 0.3885, 0, 0.8476], ["F", "8j", 0.0781, 0.2827, 0.7369]], "relaxed_in": "r²SCAN", "starting_structure": "a calculated one from the Alexandria database"}, "ground_state": {"method": "r²SCAN", "program": "dft", "energy_above_hull_meV_per_atom": 44}, "notes_on_the_results": {"notes": ["The lowest orders that were compared lie within 1 meV per magnetic atom of each other, so in this method the crystal would order only below about 10 K, if at all, unless other pairs of spins couple more strongly.", "The magnetic order is undecided, since the lowest states are too close to rank with confidence. One of them has opposed spins and no net moment, and the values are for another.", "This is the lowest state found from 18 collinear starts. With the full k-points, and relaxed only where that promised a gain, the best other state, in which the share of F2–F2 pairs that are opposed is none at 5.13 Å, all at 5.28 Å and all at 5.54 Å, lies within 0.1 meV per magnetic atom of it. The atoms that count as magnetic here are 1/4 of the F."]}}